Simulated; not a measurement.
{"formula": "Sr8PtAu2N", "space_group": "P2/m", "property": "Mössbauer parameters", "of": {"nucleus": "197Au"}, "method": {"name": "r²SCAN", "program": "dft", "known_error": "Those of linear gold(I) were 11 to 38% too small, and those of square-planar gold(III) up to 1.9 mm/s off, most of all where the measured one is near zero."}, "notes": ["Spin–orbit coupling is left out, which can move the gradients at and beside Pt and Au. In our tests it moved some heavy elements' by next to nothing, and Bi's in Bi₂Se₃ by over half.", "The line was fitted to shifts from −1.47 to +2.45 mm/s, so one outside that range may be further off."], "structure": {"cell": {"a": 7.044, "b": 8.598, "c": 7.191, "beta": 90.93}, "sites": [["Sr", "2m", 0.2762, 0, 0.6802], ["Sr", "2n", 0.2364, 0.5, 0.7248], ["Sr", "4o", 0.2052, 0.2725, 0.1676], ["Pt", "1a", 0, 0, 0], ["Au", "2l", 0.5, 0.276, 0.5], ["N", "1b", 0, 0.5, 0]], "relaxed_in": "r²SCAN", "starting_structure": "a calculated one from the Alexandria database"}, "values": {"sites": {"Au": {"isomer_shift_mm_per_s": null, "quadrupole_splitting_mm_per_s": -0.18, "Vzz_1e21_V_per_m2": -1.73, "asymmetry": 0.18, "Vzz_axis": "along c"}}}, "ground_state": {"method": "r²SCAN", "program": "dft", "energy_above_hull_meV_per_atom": 52, "magnetic_order": "none"}, "notes_on_the_results": {"notes": ["The parameters are for atoms at rest. Velocities are for the γ ray of 77.3 keV. The splitting has the sign of eQVzz, for the ground level's tabulated quadrupole moment Q of +547 mb (Stone, IAEA, INDC(NDS)-0833, 2021).", "At Au the isomer shift comes out as +8.41 mm/s.", "At Au, a coarser mesh of k-points changes the quadrupole splitting by 0.04 mm/s.", "By Löwdin's projections in the DFT code, Au's d orbitals hold 9.69 electrons, and dxy + dx²−y² − (dxz + dyz)/2 − dz² is +0.01, with z along the axis of Vzz. These counts move charge from anions to cations, so they compare only between sites with like neighbours, and to about 0.03 electron. A positive imbalance makes Vzz more positive, but uneven p orbitals, which aren't counted, often outweigh it.", "The isomer shift is against a source in Pt, from the density at the nucleus by a straight line that is fitted to the measured shifts of 12 sites. It misses those by nearly a fifth of their range, so the shift isn't given as a value."]}, "run_times": {"this_property": ["r²SCAN single point with electric field gradients (12 atoms, 450 k-points): 2.8 min on 4 vCPUs (Intel Xeon).", "r²SCAN single point with electric field gradients on a coarser k-mesh as a check (12 atoms, 200 k-points): 86 s on 4 vCPUs (Intel Xeon).", "r²SCAN single point (12 atoms, 200 k-points): 25 s on 16 vCPUs (Intel Xeon).", "Together these used 23 vCPU-minutes."]}}